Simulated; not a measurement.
{"molecule": "NbF5(OMe2)", "what": "The cross section and rate for the ionisation of (dimethyl ether)pentafluoroniobium by electrons, with its polarisability, in the gas", "formula": "C2H6F5NbO", "ligands": {"OMe2": "dimethyl ether"}, "about": "Each species is calculated as one molecule in vacuum, in its lowest form found. Molecules are chosen to fill series, and some have never been made.", "series": ["The ions of NbF5L (L neutral), in the gas"], "method": {"structure": "The lowest form found of the neutral, a singlet, from starts that the learned potential OrbMol-v2 proposed. It was relaxed in ωB97X-D3(BJ), in PySCF.", "cross_section": "The binary-encounter-Bethe (BEB) model of Kim and Rudd (Phys. Rev. A 50, 3954), a formula with no fitted constant, on the binding and kinetic energies of Hartree–Fock orbitals from PySCF 2.15.1. Those are in def2-TZVP. The level with the largest share (98%) of the orbital that ωB97X-D3(BJ)'s ion lacks is moved to ωB97M-V's vertical ionisation energy, as is any that lies above that, and the others keep Hartree–Fock's energies, which are often too deep. The rates depend strongly on those levels, so they're rougher than the peak. It's the total over all the ions that a collision gives, but leaves out excitation followed by autoionisation. Orbitals of like energies are listed together. Atoms beyond Ne have that basis uncontracted, and SBKJC core potentials, after Huo and Kim (Chem. Phys. Lett. 319, 576). Ionisation from those cores is left out.", "on_G₀W₀'s_levels": "The same sum, on ωB97X-D3(BJ)'s orbitals in that basis, with their binding energies from PySCF's G₀W₀ (density-fitted, by analytic continuation), and with no level moved. Each estimates a band of the photoelectron spectrum, without spin–orbit coupling, though beyond about 20 eV a real band often breaks up into satellites. Levels that DFT puts deeper than 40 eV only keep DFT's energies, and are marked so. A level's make-up is Löwdin's, in the free atoms' orbitals.", "dipole_and_polarisability": "ωB97M-V without its VV10 term, in PySCF, with all electrons in x2c-TZVPPall and diffuse functions. The polarisability is the electronic part alone, from the dipole in small static fields."}, "checks_against_measurements": ["On 1 measured peak cross section of a transition metal's compound, BEB on Hartree–Fock's levels is off by 0.30 Å² (2.0%), but that is too few to judge. BEB on G₀W₀'s levels is off by 9.7%.", "The rates, and the cross sections away from the peak, aren't checked.", "On 23 measured first photoelectron bands of transition metals' compounds (mostly closed shells), G₀W₀ is off by a mean of 0.25 eV (2.6%) and at most 0.7 eV, which passes the limit of 5% that was set beforehand. Their deeper levels aren't checked.", "On 16 measured polarisabilities (of hydrides, halides, three metallocenes and OsO4), ωB97M-V is off by a mean of 0.31 Å³ (3.6%), which passes the limit of 6% that was set beforehand, as do its trends. It had no case like this one, so this counts as unchecked."], "vertical_ionisation_energy_eV": {"ωB97M-V": 11.74, "PBE0-D3(BJ)": 11.53, "r²SCAN-D4": 11.26, "B2GP-PLYP-D3(BJ)": 11.84}, "Hartree–Fock_orbitals_[binding_eV,kinetic_eV,electrons]": [[13.7, 52.4, 2, "moved to the ionisation energy"], [15.4, 45.1, 2], [15.6, 35.7, 2], [16.2, 33.2, 2], [16.6, 89.4, 2], [17.3, 83.3, 12], [17.8, 81.2, 4], [18.8, 60.1, 2], [18.8, 78.9, 2], [19.1, 68.8, 4], [19.5, 59.6, 2], [19.6, 70.0, 2], [19.9, 48.1, 2], [20.3, 78.0, 2], [20.6, 55.7, 2], [25.4, 42.3, 2], [27.8, 41.0, 2], [39.5, 69.4, 2], [41.3, 106.8, 4], [42.7, 104.6, 6], [52.1, 48.5, 6], [81.2, 31.4, 2], [308.0, 436.0, 4], [561.9, 794.4, 2], [715.5, 1013.4, 10]], "BEB_cross_section_Å²": {"12 eV": 0.0165, "15 eV": 0.22, "20 eV": 1.6, "30 eV": 6.09, "50 eV": 11.0, "70 eV": 13.1, "100 eV": 14.0, "200 eV": 12.7, "500 eV": 8.32, "1000 eV": 5.27}, "its_peak": {"eV": 110, "Å²": 14.1}, "BEB_rate_coefficient_for_Maxwellian_electrons_m³_per_s": {"kT = 2 eV": {"value": 4.4e-17, "with_the_methods'_highest_and_lowest_ionisation_energies": [4.3e-17, 5.4e-17]}, "kT = 3 eV": {"value": 6.3e-16, "with_the_methods'_highest_and_lowest_ionisation_energies": [6.2e-16, 6.9e-16]}, "kT = 5 eV": {"value": 7e-15, "with_the_methods'_highest_and_lowest_ionisation_energies": [6.9e-15, 7.3e-15]}, "kT = 10 eV": {"value": 5.7e-14, "with_the_methods'_highest_and_lowest_ionisation_energies": [5.7e-14, 5.8e-14]}}, "on_G₀W₀'s_levels": {"G₀W₀_levels_[binding_eV,kinetic_eV,electrons,make-up]": [[12.2, 57.8, 2, "62% O 2p, 21% H 1s"], [14.0, 92.0, 2, "100% F 2p"], [14.1, 54.4, 2, "36% O 2p, 25% C 2p"], [14.5, 62.3, 2, "50% F 2p, 28% C 2p"], [14.6, 89.4, 2, "98% F 2p"], [14.7, 83.5, 6, "92% F 2p"], [15.0, 78.7, 6, "86% F 2p"], [15.3, 67.6, 2, "68% F 2p"], [15.5, 41.8, 2, "46% C 2p, 27% H 1s"], [16.1, 81.2, 2, "89% F 2p"], [16.5, 70.0, 6, "72% F 2p"], [17.0, 72.9, 2, "72% F 2p"], [17.3, 78.7, 2, "78% F 2p"], [17.9, 39.3, 2, "37% C 2p, 31% O 2p"], [17.9, 45.9, 2, "35% C 2p, 31% O 2p"], [18.4, 45.4, 2, "32% O 2p, 27% C 2p"], [22.8, 43.6, 2, "34% C 2s, 34% H 1s"], [24.9, 42.7, 2, "46% C 2s, 27% H 1s"], [33.7, 70.0, 2, "61% O 2s"], [35.2, 109.7, 4, "93% F 2s"], [36.3, 106.0, 6, "85% F 2s"], [45.8, 46.7, 6, "91% Nb 4p", "DFT's"], [70.8, 31.3, 2, "97% Nb 4s", "DFT's"], [281.9, 435.6, 4, "99% C 1s", "DFT's"], [525.3, 793.8, 2, "100% O 1s", "DFT's"], [673.7, 1012.9, 10, "100% F 1s", "DFT's"]], "BEB_cross_section_Å²": {"15 eV": 0.29, "20 eV": 3.07, "30 eV": 8.42, "50 eV": 14.0, "70 eV": 16.2, "100 eV": 17.0, "200 eV": 15.1, "500 eV": 9.74, "1000 eV": 6.13}, "its_peak": {"eV": 103, "Å²": 17.0}, "BEB_rate_coefficient_for_Maxwellian_electrons_m³_per_s": {"kT = 2 eV": 7.1e-17, "kT = 3 eV": 1e-15, "kT = 5 eV": 1.1e-14, "kT = 10 eV": 8e-14}, "agreement": "Its first level, at 12.19 eV, is 4% above ωB97M-V's vertical ionisation energy. Its peak is 21% above that on Hartree–Fock's levels, and its rate at kT = 3 eV is 66% above theirs."}, "in_ωB97M-V": {"dipole_moment_D": 4.85, "mean_polarisability_Å³": 10.8}, "atoms_in_ωB97X-D3(BJ)_Å": "Nb 0.000 0.000 0.000; F 0.857 1.585 -0.525; F 0.857 -0.864 -1.423; F 1.140 -0.499 1.350; F -1.185 1.046 1.013; F -1.228 -1.408 0.129; C -0.915 1.308 -2.804; O -1.402 0.585 -1.665; C -2.792 0.813 -1.394; H 0.115 0.982 -2.985; H -0.937 2.390 -2.601; H -1.544 1.066 -3.674; H -2.950 1.859 -1.089; H -3.084 0.138 -0.582; H -3.373 0.583 -2.300", "run_times": ["ωB97X-D3(BJ) relaxations of a neutral species, with its vibrations, and its single points in four functionals and with spin–orbit coupling, and its ions at that structure, its Hartree–Fock orbitals and its dipole in small fields, in PySCF (15 atoms): 1,565 s on 8 vCPUs (Intel Xeon).", "ωB97X-D3(BJ) single points of a neutral and its cation, with the neutral's Hartree–Fock orbitals and G0W0 levels, in PySCF (15 atoms): 150 s on 8 vCPUs (Intel Xeon)."]}